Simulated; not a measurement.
{"formula": "TlPuO", "space_group": "P4/nmm", "property": "magnetic ground state among collinear orders", "method": {"name": "r²SCAN", "program": "dft", "known_error": "On compounds of Ce, Yb and the actinides in our tests, it told rightly whether a magnet has a net moment or is an antiferromagnet in 29 of 41, and gave moments to 30 of 43 that have no magnetic order."}, "notes": ["The moments are spins alone, and a site's is that within a sphere whose radius is about 0.4 of its atom's shortest bond.", "The values with spin–orbit coupling rest on a further run, with no atom moved and the spins started along c. All the others leave it out. A small change in an actinide's spin doesn't show that the coupling matters little.", "The polarisation is averaged over about 0.1 eV.", "A partly filled 5f shell has several states in r²SCAN, and a calculation can end in one that is up to 0.1 eV per atom above the lowest, with another gap and another ranking of the magnetic orders. In our tests, r²SCAN's volumes for metals with moments on plutonium ran from 6% too small to 10% too large.", "The moments on plutonium are the spins alone, without the orbital moment, which opposes the spin and is usually as large or larger. The real moments on plutonium, and their order, may be quite different, and in many such metals they vanish. With five 5f electrons plutonium's real moment is about 1 μB at most, and with six it is zero, so a larger spin here doesn't mean a larger real moment.", "DFT can miss strong correlation in the 5f bands of plutonium, so the real states at the Fermi level may be quite different.", "Without a U, r²SCAN can turn an insulating oxide or halide with moments into a metal.", "r²SCAN can give a metal moments that are too large, or that the real one lacks, and can choose the wrong order."], "caution": "Some of these results are doubtful; see the notes after them.", "values": {"magnetic_order": "ferromagnetic", "kind_of_order_is_decided_in_this_method": false, "net_moment_μB_per_formula_unit": 5.08, "magnetisation_T": 0.9, "site_moments_μB": {"Pu": 4.36, "O": -0.05}, "spin_polarisation_at_fermi_level_percent": 62, "with_spin_orbit": {"sizes_of_spin_moments_μB": {"Pu": 4.16}, "net_spin_moment_μB_per_formula_unit": 4.87}, "without_it_on_the_same_k_points": {"sizes_of_spin_moments_μB": {"Pu": 4.36}, "net_spin_moment_μB_per_formula_unit": 5.09}, "list_of_orders_from_another_structure_or_filling": [{"order": "spins opposed in half of the Pu–Pu pairs at 3.68 Å, half at 3.94 Å and half at 6.64 Å", "energy_meV_per_magnetic_atom": -35}, {"order": "spins opposed in none of the Pu–Pu pairs at 3.68 Å, none at 3.94 Å and all at 6.64 Å", "energy_meV_per_magnetic_atom": -9.4}, {"order": "parallel spins", "energy_meV_per_magnetic_atom": 0}, {"order": "spins opposed in all of the Pu–Pu pairs at 3.68 Å, none at 3.94 Å and all at 6.64 Å", "energy_meV_per_magnetic_atom": 67}]}, "structure": {"origin_choice": 2, "cell": {"a": 3.957, "c": 8.418}, "sites": [["Tl", "2c", 0.25, 0.25, 0.4008], ["Pu", "2c", 0.25, 0.25, 0.8572], ["O", "2a", 0.75, 0.25, 0]], "relaxed_in": "r²SCAN", "starting_structure": "a guess, made by putting other elements into another crystal's structure, and relaxing or resizing it with learned potentials"}, "ground_state": {"method": "r²SCAN", "program": "dft", "energy_above_hull_meV_per_atom": 1}, "notes_on_the_results": {"notes": ["By their coarse meshes of k-points, the list's energies can be several meV off.", "The magnetic order is undecided, since an order that lay near or below parallel spins in rougher runs has no final run on this structure. The values are for the lowest that has one.", "This is the lowest state found from six collinear starts. The list's distances and energies, per Pu, are from rougher runs with fewer k-points, on the structure to which parallel spins first relaxed. With the two compared states relaxed and with the full k-points, the best other state lies 13.0 meV per Pu higher. The list leaves out further states, from +100 up.", "Parallel spins gain 63 meV per Pu by a distortion that changes the crystal's symmetry, to which an opposed order led. Much of that gain may come from another filling of the f orbitals, and not from the atoms' moves.", "Another order, which lay 9.4 meV per Pu below parallel spins in the rougher runs, has no final run on this state's structure. So their lead may be smaller.", "The list is from before parallel spins gained 63 meV per Pu, so its differences hold much of that gain, and aren't couplings of the spins."]}}